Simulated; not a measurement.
{"formula": "Ca3SeO6", "space_group": "P2_1/c", "property": "electric field gradients and quadrupole couplings", "method": {"name": "r²SCAN", "program": "dft", "known_error": "In our tests on 74 crystals, 83 quadrupole couplings of various elements lay typically 10% from the measured ones, and within 25% four times in five, though small ones can be far off."}, "notes": ["The gradients are for atoms at rest. Vzz is the tensor's principal value of largest size. A coupling is the size of eQVzz/h, for the isotope's tabulated quadrupole moment Q (Stone, IAEA, INDC(NDS)-0833, 2021). A site's number counts its element's sites in the structure's order.", "The remaining notes are on the crystal's structure and ground state.", "The gap in r²SCAN is typically 20 to 30% too narrow, by our tests."], "caution": "Some of these results are doubtful; see the notes after them.", "values": {"sites": {"Ca1": {"Vzz_1e21_V_per_m2": -0.9, "asymmetry": 0.42, "isotope": "43Ca", "quadrupole_coupling_size_MHz": 0.891, "highest_NQR_line_MHz": 0.188}, "Ca2": {"Vzz_1e21_V_per_m2": -2.45, "asymmetry": 0.38, "isotope": "43Ca", "quadrupole_coupling_size_MHz": 2.42, "highest_NQR_line_MHz": 0.511}, "Se": {"Vzz_1e21_V_per_m2": 0.44, "asymmetry": 0.92}, "O1": {"Vzz_1e21_V_per_m2": 14.2, "asymmetry": 0.13, "Vzz_axis": "towards a neighbouring Se", "isotope": "17O", "quadrupole_coupling_size_MHz": 8.76, "highest_NQR_line_MHz": 2.62}, "O2": {"Vzz_1e21_V_per_m2": 14.4, "asymmetry": 0.15, "Vzz_axis": "towards a neighbouring Se", "isotope": "17O", "quadrupole_coupling_size_MHz": 8.91, "highest_NQR_line_MHz": 2.66}, "O3": {"Vzz_1e21_V_per_m2": 14.4, "asymmetry": 0.07, "Vzz_axis": "towards a neighbouring Se", "isotope": "17O", "quadrupole_coupling_size_MHz": 8.94, "highest_NQR_line_MHz": 2.68}}}, "structure": {"cell": {"a": 5.455, "b": 5.657, "c": 9.547, "beta": 125.02}, "sites": [["Ca", "2a", 0, 0, 0], ["Ca", "4e", 0.2328, 0.0532, 0.7474], ["Se", "2d", 0.5, 0, 0.5], ["O", "4e", 0.1885, 0.1764, 0.4562], ["O", "4e", 0.2712, 0.736, 0.4404], ["O", "4e", 0.3786, 0.0405, 0.2814]], "relaxed_in": "r²SCAN", "starting_structure": "a guess, made by putting other elements into another crystal's structure, and relaxing or resizing it with learned potentials"}, "ground_state": {"method": "r²SCAN", "program": "dft", "energy_above_hull_meV_per_atom": 9, "magnetic_order": "none"}, "notes_on_the_results": {"notes": ["By Löwdin's projections, O1's p orbital along the axis of Vzz holds 1.42 electrons, and the two across it 1.79 each on average; O2's p orbital along the axis of Vzz holds 1.42 electrons, and the two across it 1.80 each on average; O3's p orbital along the axis of Vzz holds 1.42 electrons, and the two across it 1.79 each on average. These counts move charge from anions to cations, so they compare only between sites with like neighbours, and to about 0.03 electron. In our tests such counts followed large changes of a gradient, but not always those of about 10%.", "Where the asymmetry is near 1, Vzz's sign and axis say little."]}, "run_times": {"this_property": ["r²SCAN single point with electric field gradients (20 atoms, 160 k-points): 9 s on 16 vCPUs (AMD EPYC).", "r²SCAN single point (20 atoms, 160 k-points): 13 s on 16 vCPUs (AMD EPYC).", "Together these used 5.9 vCPU-minutes."]}}